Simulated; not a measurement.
{"formula": "Bi2In4S9", "space_group": "P-3c1", "property": "point defect", "of": {"defect": "Sn on In's site", "site": ["In", "4d", "1/3", "2/3", 0.0199]}, "method": {"name": "HSE06 supercell at one k-point, with the atoms held where r²SCAN left them after a search in PBEsol, and corrected for its size", "program": "VASP 6.6.1, with our DFT code for the band gap and the permittivities, and pydefect 0.10.1 for the correction"}, "notes": ["Charges from +1 to −1 were calculated, in a supercell of 90 atoms whose images lie 11.7 Å apart. There, at one mean-value k-point, away from Γ, VASP relaxed twelve defect structures with PBEsol, and then, with r²SCAN, the best at each charge that the defect held. A relaxation stops, often at its first step in the second functional, once it is predicted to gain under 4 meV more in the first or 8 meV in the second, and that gain is counted. One that runs out of steps may have up to 50 meV left. The size correction (after Kumagai and Oba) uses a static permittivity of 25 to 29 by axis. Of two sites it is on the one that is lowest at a charge of +1, by 0.16 eV in PBEsol. Its other charges were started only there, and on another site its levels may differ.", "Only the nearest neighbours are listed, so longer bonds may be left out.", "The remaining notes are on the crystal's structure and ground state.", "Without spin–orbit coupling, the gap in r²SCAN of a compound of Pb, Bi or Po can be far wider than the real one, as it is in PbTe and Bi₂Te₃.", "With spin–orbit coupling a gap in r²SCAN is usually too narrow, so it needn't be nearer the real one than the gap without."], "caution": "The crystal's structure or ground state is in some doubt; see the notes after the results.", "structure": {"cell": {"a": 6.765, "c": 18.208}, "sites": [["Bi", "4c", 0, 0, 0.146], ["In", "4d", "1/3", "2/3", 0.0199], ["In", "4d", "1/3", "2/3", 0.3154], ["S", "6f", 0.32, 0, 0.25], ["S", "12g", 0.0343, 0.3829, 0.919]], "relaxed_in": "r²SCAN", "starting_structure": "a calculated one from the Alexandria database"}, "values": {"host_band_gap_eV": 1.95, "stable_charges": [1, -1], "further_charges_may_be_stable": true, "transition_levels": [{"charges": "+1/-1", "above_valence_band_eV": 1.41, "below_conduction_band_eV": 0.54}]}, "ground_state": {"method": "r²SCAN", "program": "our DFT code", "energy_above_hull_meV_per_atom": 54, "magnetic_order": "none"}, "notes_on_the_results": {"notes": ["VASP then ran HSE06 on four of the defect's structures and on the perfect cell, with the atoms held. Those are the states that were stable in r²SCAN or might become so, and the hybrid hasn't tested any other charge. The valence-band top is the perfect cell's highest level, moved by r²SCAN's step from its k-point to the true top, and the gap of 2.0 eV is HSE06's by our DFT code. These values leave out spin–orbit coupling, which narrows the ground state's gap by 0.22 eV.", "As the Fermi level rises through the gap, the defect's charge goes from +1 to −1. (+1/−1) lies 1.41 eV above the valence-band top and 0.54 eV below the conduction-band bottom. It takes more than one electron at once, but there the charge 0 lies 0.10 eV higher, so near that a negative U isn't shown.", "Counting from the valence-band top, the study from r²SCAN's energies, in the same gap, has (+1/0) at 1.36 eV; (0/−1) at 1.47 eV. That study's energy at a charge of 0 isn't plain r²SCAN's, whose self-interaction tends to spread a carrier. The trapped electron's energy is taken from its orbital, as calculated in the same structure without that carrier. Not all of that study's levels are settled.", "At a charge of +1, it has 6 S at 2.54 to 2.63 Å, where In had 6 S at 2.59 to 2.70 Å. At a charge of −1, it has 6 S at 2.76 to 2.84 Å, where In had 6 S at 2.59 to 2.70 Å.", "With self-interaction taken out, the study in r²SCAN traps an electron 0.59 eV from the conduction-band bottom, at a charge of 0. Methods can differ by half an eV or more on such a carrier, even on one structure.", "The remaining notes are on the crystal's structure and ground state.", "Another structure of this formula, a measured one (COD 2107395) in space group P2_1/m, lies 48 meV per atom below the crystal.", "The ground state's band edges weren't searched for again with spin–orbit coupling, so its gap with that may be too wide."], "on_the_method": {"known_error": "Twenty donors' levels were 0.13 eV from measured ones on average, but the eight deeper than 0.1 eV were 0.3 off and the worst 1.2."}}, "run_times": {"this_property": ["Our DFT code, r²SCAN single point (30 atoms, 36 k-points): 20 s on 4 vCPUs (AMD EPYC).", "Our DFT code, HSE06 single point with band energies (30 atoms, 36 k-points, bands at 2 k-points): 3.6 min on 32 vCPUs (AMD EPYC).", "Our DFT code, r²SCAN single point with band energies (30 atoms, 36 k-points, bands at 4 k-points): 18 s on 16 vCPUs (AMD EPYC).", "Our DFT code, r²SCAN DFPT Γ-point phonons, permittivity and Born charges with their ground state (30 atoms, 36 k-points, further k-points of its own for the field's response): 2.3 min on 16 vCPUs (AMD EPYC).", "pydefect, finite-size charge corrections, 19 runs: 2 to 3 s each on 4 vCPUs (AMD EPYC), summing to 49 s.", "Its runs, timed or not, include those on the perfect crystal, and the semilocal search for the defect's structures."]}}